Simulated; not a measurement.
{"formula": "CrFePd4", "space_group": "P4/mmm", "property": "electric field gradients and quadrupole couplings", "method": {"name": "r²SCAN", "program": "our DFT code", "known_error": "In our tests on 74 crystals, none a known magnet or with a U, 83 quadrupole couplings lay typically 10% from the measured ones, but small ones can be far off, and in four salts with nearly degenerate d orbitals Fe's Mössbauer splittings were mostly 1.6 to 3 times too large."}, "notes": ["The gradients are for atoms at rest. Vzz is the tensor's principal value of largest size. A coupling is the size of eQVzz/h, for the isotope's tabulated quadrupole moment Q (Stone, IAEA, INDC(NDS)-0833, 2021). A site's number counts its element's sites in the structure's order.", "The remaining notes are on the crystal's structure and ground state.", "r²SCAN puts the magnetic metals Cr, Fe and Co too low in energy beside many of their compounds, so one that has been made can seem unstable, most of all where that element is among its competing phases.", "r²SCAN can give a metal moments that are too large, or that the real one lacks, and can choose the wrong order."], "caution": "Some of these results are doubtful; see the notes after them.", "structure": {"cell": {"a": 2.756, "c": 11.332}, "sites": [["Cr", "1a", 0, 0, 0], ["Fe", "1d", 0.5, 0.5, 0.5], ["Pd", "2g", 0, 0, 0.3436], ["Pd", "2h", 0.5, 0.5, 0.1625]], "relaxed_in": "r²SCAN", "starting_structure": "a calculated one from the Alexandria database"}, "values": {"sites": {"Cr": {"Vzz_1e21_V_per_m2": 0.31, "asymmetry": 0.0, "Vzz_axis": "along c", "isotope": "53Cr", "quadrupole_coupling_size_MHz": 1.13, "highest_NQR_line_MHz": 0.564}, "Fe": {"Vzz_1e21_V_per_m2": 2.9, "asymmetry": 0.13}, "Pd1": {"Vzz_1e21_V_per_m2": 4.44, "asymmetry": 0.0, "isotope": "105Pd", "quadrupole_coupling_size_MHz": 70.9, "highest_NQR_line_MHz": 21.3}, "Pd2": {"Vzz_1e21_V_per_m2": 2.57, "asymmetry": 0.42, "isotope": "105Pd", "quadrupole_coupling_size_MHz": 41.0, "highest_NQR_line_MHz": 11.9}}}, "ground_state": {"method": "r²SCAN", "program": "our DFT code", "energy_above_hull_meV_per_atom": 7, "magnetic_order": "antiferromagnetic"}, "notes_on_the_results": {"notes": ["At Cr, a coarser mesh of k-points changes the gradient by 9%.", "By Löwdin's projections, Cr's d orbitals hold 4.90 electrons, and dxy + dx²−y² − (dxz + dyz)/2 − dz² is +0.13, with z along the axis of Vzz. These counts move charge from anions to cations, so they compare only between sites with like neighbours, and to about 0.03 electron. A positive imbalance makes Vzz more positive, but uneven p orbitals, which aren't counted, often outweigh it.", "The gradient at Pd1 and Pd2 is what is left of large parts that cancel. In our repeats of gradients over 0.3 × 10²¹ V/m² that passed our other checks, our DFT code's and VASP's sizes differed by over a quarter at 3 of 36 sites of Pd and 12 of 55 of Pt.", "At Fe, Pd1 and Pd2, a coarser mesh of k-points may change the gradient by up to a quarter, or by 0.04 × 10²¹ V/m² where it is small.", "The gradients are those of the magnetic state, whose order, uneven filling of the orbitals or slight distortion can give a site a gradient or an asymmetry that the structure's symmetry forbids. Where it makes a site's atoms differ, the largest is given. Vzz runs from +3.24 to +4.44 at Pd1. An NQR line leaves out the hyperfine field of that order, which would split it."]}, "run_times": {"this_property": ["Our DFT code, r²SCAN single point with electric field gradients, 2 runs (24 atoms, spin-polarised): 95 s (324 k-points) and 2.5 min (512 k-points) on 16 vCPUs (AMD EPYC).", "Our DFT code, r²SCAN single point (24 atoms, 324 k-points, spin-polarised): 2.4 min on 16 vCPUs (AMD EPYC).", "Together these used 1.7 vCPU-hours."]}}